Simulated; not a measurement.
{"material": "amorphous Hf₀.₆Nb₀.₄O₁.₆N₀.₄ on GaN", "family": "amorphous insulators on GaN and silicon carbide", "design": {"channel": "GaN", "host": "Hf", "guest": "Nb", "share": 0.4, "nitrogen": 0.2}, "what": "one cell of amorphous Hf₀.₆Nb₀.₄O₁.₆N₀.₄", "formula": "Hf21Nb14N14O56", "method": "Quenched from the melt with the learned potential PET-MAD, which also gave the vibrations, and relaxed with its cell in r²SCAN (our DFT code). The gap with vibrations is from one snapshot, so its difference from the gap at rest is noisy. A gap is at Γ. It passes over one filled level for every 20 anions, and up to as many empty ones that are spread over fewer than ten atoms. The optical permittivity is from r²SCAN in VASP.", "check_against_measurements": {"summary": "Barriers for holes were compared with 18 photoemission values from three groups, mostly of simple oxides on GaN. A change of insulator within one group's values was 0.63 eV off, against 1.03 eV for predicting no change, but among the metal oxides alone it was hardly better than predicting no change. Barriers for electrons failed the same check (1.6 eV off, no better than no change), and oxynitrides, the interface's own dipole and the other properties are unchecked.", "properties": {"barrier for holes": {"bar": "missed, with an error in a change of 0.63 eV, where 0.5 was allowed and predicting no change gives 1.03", "least_change_taken_as_resolved": "0.65 eV"}}, "failed": {"barrier for electrons": "an error in a change of 1.63 eV, against a bar of 0.50 and 1.60 for predicting no change"}}, "known_limit": "Against 12 measured cases on GaN and SiC, ten of this method's conduction edges were within about 0.8 eV, as often high as low. MgO's was about 3 eV too low, and that of an oxide of Al and Ti 1.5 eV too high. So a change in the barrier for electrons between insulators was no better than predicting none.", "caveats": ["By our own rule, a cell is partly crystallised if its cations' strongest Bragg peak is over half a perfect crystal's. Glassy ones have 0.15 to 0.4 of it, and some lie between.", "The hybrid's gaps of these glasses can miss those of real films by about 2 eV either way. Silica's is 9.9 eV against a measured 8.9 (Afanas'ev and Stesmans, 2000), and MgO's barriers on GaN are 2.3 eV for holes and 0.1 for electrons, against a measured 1.2 and 2.8 (Supardan and colleagues, 2019)."], "quench_ps": 14.1, "partly_crystallised": false, "density_g_cm3": 7.146, "optical_permittivity_zz": 5.115, "gap_ev": {"r2scan": 2.922, "hse06": 3.801, "dielectric_dependent_pbe0": 4.112, "dielectric_dependent_pbe0_with_vibrations": 4.0}, "cations": {"Hf": {"anions_around": 6.286, "median_bond_angstrom": 2.113}, "Nb": {"anions_around": 5.357, "median_bond_angstrom": 1.99}}, "largest_force_left_ev_angstrom": 0.046, "structure_from_learned_potential": {"lattice_angstrom": [[11.253, 0.0, 0.0], [0.0, 11.253, 0.0], [0.0, 0.0, 11.253]], "sites_fractional": [["Hf", 0.0535, 0.3034, 0.5165], ["N", 0.6603, 0.9705, 0.7156], ["Hf", 0.3699, 0.4085, 0.3938], ["Nb", 0.1054, 0.5877, 0.5399], ["Hf", 0.9855, 0.6793, 0.2751], ["O", 0.3687, 0.0193, 0.4705], ["O", 0.1485, 0.6069, 0.345], ["Nb", 0.6989, 0.383, 0.7748], ["Nb", 0.7776, 0.9143, 0.3257], ["O", 0.3013, 0.2429, 0.3774], ["Nb", 0.8165, 0.8807, 0.6618], ["O", 0.2595, 0.8401, 0.8198], ["N", 0.288, 0.6178, 0.049], ["O", 0.4559, 0.8174, 0.5618], ["O", 0.5763, 0.3252, 0.8739], ["O", 0.1914, 0.9681, 0.9866], ["O", 0.4232, 0.0383, 0.7081], ["Hf", 0.1409, 0.1401, 0.0041], ["N", 0.1352, 0.7553, 0.1675], ["N", 0.2104, 0.0788, 0.7874], ["O", 0.2073, 0.2436, 0.6048], ["Hf", 0.8796, 0.5152, 0.0346], ["O", 0.9869, 0.8666, 0.692], ["Hf", 0.4568, 0.5372, 0.0969], ["Hf", 0.4926, 0.2339, 0.0083], ["O", 0.7475, 0.2658, 0.4073], ["Nb", 0.2592, 0.6717, 0.2411], ["O", 0.9823, 0.291, 0.6857], ["O", 0.8095, 0.6338, 0.3261], ["O", 0.6461, 0.2265, 0.1191], ["O", 0.9948, 0.1641, 0.1207], ["N", 0.7529, 0.9461, 0.4931], ["O", 0.5372, 0.6011, 0.9562], ["O", 0.301, 0.8078, 0.3427], ["Hf", 0.3561, 0.0016, 0.8869], ["N", 0.7277, 0.2695, 0.6551], ["O", 0.0072, 0.5055, 0.1885], ["Nb", 0.3507, 0.1195, 0.2766], ["Hf", 0.8182, 0.5907, 0.5036], ["O", 0.7817, 0.1552, 0.915], ["O", 0.4711, 0.5701, 0.4316], ["O", 0.2233, 0.0893, 0.1873], ["Hf", 0.8886, 0.8084, 0.9887], ["Hf", 0.6155, 0.6327, 0.3277], ["O", 0.0661, 0.5621, 0.698], ["Hf", 0.689, 0.9956, 0.8929], ["O", 0.0485, 0.797, 0.9142], ["N", 0.2184, 0.4558, 0.5173], ["Hf", 0.2093, 0.7839, 0.9994], ["O", 0.6138, 0.5016, 0.1881], ["O", 0.8194, 0.7194, 0.6318], ["O", 0.9562, 0.1663, 0.4785], ["O", 0.4664, 0.6978, 0.204], ["Nb", 0.3015, 0.8498, 0.5039], ["Nb", 0.6218, 0.3434, 0.5226], ["O", 0.8242, 0.9708, 0.0422], ["O", 0.5916, 0.727, 0.7431], ["N", 0.1863, 0.9479, 0.6005], ["O", 0.9788, 0.6817, 0.4647], ["O", 0.959, 0.4621, 0.5118], ["Nb", 0.2723, 0.0895, 0.6299], ["O", 0.4765, 0.9887, 0.2256], ["O", 0.696, 0.4729, 0.4122], ["O", 0.051, 0.262, 0.898], ["Nb", 0.0195, 0.336, 0.1909], ["Hf", 0.7921, 0.1345, 0.5309], ["N", 0.7913, 0.6431, 0.932], ["O", 0.2189, 0.7135, 0.5567], ["O", 0.5308, 0.3334, 0.3588], ["O", 0.3949, 0.3945, 0.0127], ["O", 0.7962, 0.8522, 0.8398], ["Hf", 0.6866, 0.3461, 0.2574], ["N", 0.8437, 0.415, 0.8631], ["Hf", 0.0188, 0.4228, 0.8048], ["Hf", 0.2223, 0.4544, 0.9935], ["O", 0.0053, 0.0415, 0.8822], ["Hf", 0.817, 0.1467, 0.1016], ["N", 0.6498, 0.4877, 0.6402], ["Hf", 0.3109, 0.4127, 0.667], ["O", 0.5947, 0.1452, 0.5194], ["O", 0.3808, 0.862, 0.0277], ["O", 0.163, 0.3203, 0.0945], ["Nb", 0.5127, 0.8557, 0.1374], ["O", 0.9238, 0.8544, 0.2947], ["O", 0.6502, 0.8143, 0.2652], ["Nb", 0.9183, 0.1684, 0.8016], ["O", 0.3373, 0.4959, 0.2413], ["O", 0.0707, 0.3147, 0.3378], ["O", 0.6568, 0.6935, 0.4864], ["N", 0.8453, 0.3469, 0.1482], ["O", 0.3254, 0.163, 0.9658], ["O", 0.7762, 0.0648, 0.2599], ["N", 0.8762, 0.064, 0.6856], ["Hf", 0.5278, 0.6337, 0.6055], ["O", 0.4485, 0.3476, 0.5708], ["O", 0.3915, 0.5605, 0.6902], ["Hf", 0.5485, 0.9895, 0.5803], ["O", 0.0448, 0.5114, 0.9636], ["O", 0.4265, 0.22, 0.1764], ["N", 0.6234, 0.851, 0.0077], ["Nb", 0.6446, 0.7103, 0.898], ["O", 0.5269, 0.0659, 0.9371], ["O", 0.2163, 0.4147, 0.822], ["Nb", 0.114, 0.9272, 0.7822], ["O", 0.8966, 0.6853, 0.1155]]}, "structure_after_r2scan": {"lattice_angstrom": [[11.215, 0.099, 0.169], [0.099, 11.23, -0.003], [0.169, -0.003, 11.333]], "sites_fractional": [["Hf", 0.0534, 0.3015, 0.5177], ["N", 0.6577, 0.9613, 0.7143], ["Hf", 0.3711, 0.4071, 0.3889], ["Nb", 0.1061, 0.585, 0.5287], ["Hf", 0.9839, 0.6784, 0.268], ["O", 0.371, 0.0209, 0.4724], ["O", 0.1459, 0.6107, 0.3392], ["Nb", 0.6993, 0.3863, 0.7779], ["Nb", 0.7725, 0.9139, 0.326], ["O", 0.2921, 0.2442, 0.3821], ["Nb", 0.8184, 0.8766, 0.6594], ["O", 0.2656, 0.8461, 0.8163], ["N", 0.2925, 0.6183, 0.0487], ["O", 0.4496, 0.8164, 0.5641], ["O", 0.5828, 0.3246, 0.8829], ["O", 0.193, 0.9683, 0.9908], ["O", 0.4233, 0.0398, 0.7098], ["Hf", 0.1421, 0.1396, 0.0043], ["N", 0.1374, 0.7602, 0.1634], ["N", 0.2103, 0.0847, 0.7921], ["O", 0.2061, 0.2535, 0.6096], ["Hf", 0.8812, 0.5159, 0.0309], ["O", 0.9893, 0.8647, 0.6902], ["Hf", 0.4615, 0.5379, 0.0951], ["Hf", 0.4937, 0.2317, 0.0135], ["O", 0.7499, 0.264, 0.4115], ["Nb", 0.2597, 0.677, 0.2372], ["O", 0.9816, 0.287, 0.6882], ["O", 0.8067, 0.6299, 0.3211], ["O", 0.6448, 0.2254, 0.1236], ["O", 0.993, 0.161, 0.1212], ["N", 0.753, 0.9468, 0.4943], ["O", 0.5544, 0.5906, 0.9557], ["O", 0.3009, 0.8123, 0.3426], ["Hf", 0.3597, 0.0022, 0.8878], ["N", 0.727, 0.2717, 0.6581], ["O", 0.0085, 0.5039, 0.1816], ["Nb", 0.3462, 0.1218, 0.2788], ["Hf", 0.8159, 0.5902, 0.4997], ["O", 0.7804, 0.1577, 0.9177], ["O", 0.4707, 0.5697, 0.4327], ["O", 0.2209, 0.0915, 0.1928], ["Hf", 0.8921, 0.8085, 0.9821], ["Hf", 0.6133, 0.6333, 0.3283], ["O", 0.109, 0.531, 0.6911], ["Hf", 0.693, 0.9975, 0.8875], ["O", 0.0553, 0.7965, 0.9081], ["N", 0.2204, 0.4603, 0.4978], ["Hf", 0.2143, 0.7834, 0.9943], ["O", 0.6101, 0.4981, 0.1957], ["O", 0.8216, 0.7141, 0.6304], ["O", 0.9607, 0.1619, 0.4887], ["O", 0.4656, 0.6991, 0.2004], ["Nb", 0.2986, 0.8539, 0.5025], ["Nb", 0.6174, 0.3466, 0.5283], ["O", 0.8237, 0.9697, 0.038], ["O", 0.5912, 0.7203, 0.7432], ["N", 0.1849, 0.9578, 0.6036], ["O", 0.974, 0.6766, 0.4551], ["O", 0.9589, 0.4646, 0.5252], ["Nb", 0.2723, 0.0968, 0.6363], ["O", 0.4741, 0.9936, 0.2164], ["O", 0.6942, 0.4705, 0.4147], ["O", 0.0472, 0.2584, 0.9004], ["Nb", 0.0134, 0.3325, 0.1904], ["Hf", 0.792, 0.1361, 0.5355], ["N", 0.7996, 0.6468, 0.929], ["O", 0.2065, 0.7207, 0.5516], ["O", 0.5328, 0.3243, 0.3662], ["O", 0.3982, 0.3944, 0.0186], ["O", 0.7975, 0.8496, 0.8362], ["Hf", 0.6859, 0.3427, 0.2629], ["N", 0.8472, 0.4177, 0.8607], ["Hf", 0.0277, 0.4146, 0.8079], ["Hf", 0.2252, 0.453, 0.9992], ["O", 0.0049, 0.0376, 0.879], ["Hf", 0.8155, 0.1449, 0.0995], ["N", 0.6424, 0.4865, 0.6434], ["Hf", 0.294, 0.4305, 0.6652], ["O", 0.5939, 0.1479, 0.531], ["O", 0.3836, 0.8603, 0.0237], ["O", 0.1614, 0.3168, 0.0939], ["Nb", 0.5133, 0.8565, 0.1345], ["O", 0.9196, 0.8528, 0.2923], ["O", 0.6454, 0.8161, 0.2656], ["Nb", 0.9174, 0.1674, 0.8013], ["O", 0.3402, 0.4991, 0.2416], ["O", 0.0488, 0.3188, 0.3412], ["O", 0.6546, 0.6929, 0.4867], ["N", 0.8435, 0.346, 0.1455], ["O", 0.327, 0.1619, 0.9699], ["O", 0.7732, 0.063, 0.2583], ["N", 0.8696, 0.0606, 0.6928], ["Hf", 0.5216, 0.6362, 0.6073], ["O", 0.4417, 0.3583, 0.5744], ["O", 0.3778, 0.5743, 0.6895], ["Hf", 0.5489, 0.9884, 0.5805], ["O", 0.0478, 0.5119, 0.9589], ["O", 0.4212, 0.2268, 0.181], ["N", 0.6245, 0.8503, 0.0032], ["Nb", 0.6501, 0.7098, 0.8948], ["O", 0.5297, 0.0659, 0.9354], ["O", 0.2273, 0.4016, 0.8333], ["Nb", 0.1158, 0.9281, 0.7782], ["O", 0.8999, 0.6872, 0.1097]]}, "run_times": ["r²SCAN and HSE06 on the channel's crystal in our DFT code (4 atoms): 11 s on 16 vCPUs (Intel Xeon).", "melt, quench and vibrations of the glass with PET-MAD, 6 runs (105 atoms): 1,153 to 2,369 s each on 4 vCPUs (AMD EPYC, Intel Xeon).", "r²SCAN relaxation of the glass in our DFT code, 6 runs (105 atoms): 283 to 1,343 s each on 16 vCPUs (AMD EPYC, Intel Xeon).", "levels of the glass in our DFT code, once with HSE06 and twice with dielectric-dependent PBE0, 6 runs (105 atoms): 607 to 931 s each on 16 vCPUs (Intel Xeon).", "melt and quench of the insulator on the channel with PET-MAD, 10 runs (281 atoms): 701 to 1,917 s each on 16 vCPUs (AMD EPYC, Intel Xeon).", "r²SCAN relaxation of the stack in our DFT code, 10 runs (371 atoms): 555 to 1,282 s each on 16 vCPUs (AMD EPYC, Intel Xeon)."]}